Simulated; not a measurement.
{"formula": "Mg2AlSbO6", "space_group": "R3", "property": "refractive index and optical absorption", "method": {"name": "r²SCAN by independent particles, moved to HSE06's gap, without excitons, local fields, phonons or spin–orbit coupling", "program": "dft", "known_error": "In our tests on 54 crystals with direct gaps over 1.2 eV, it missed the refractive index measured below the gap by 3% on average, while Abbe numbers were about a quarter too high, and absorption near the edge was often only half the measured."}, "notes": ["The remaining notes are on the crystal's structure and ground state.", "The gap in r²SCAN is typically 20 to 30% too narrow, by our tests."], "structure": {"cell": {"a": 5.072, "c": 13.479}, "sites": [["Mg", "3a", 0, 0, 0], ["Mg", "3a", 0, 0, 0.4996], ["Al", "3a", 0, 0, 0.2111], ["Sb", "3a", 0, 0, 0.7088], ["O", "9b", 0.0453, 0.6994, 0.2784], ["O", "9b", 0.0508, 0.3579, 0.7806]], "relaxed_in": "r²SCAN", "starting_structure": "a calculated one from the Alexandria database"}, "values": {"refractive_index_at_long_wavelengths": 1.8, "electronic_permittivity": 3.23, "refractive_index_at_589_nm": 1.82, "refractive_index_at_589_nm_by_polarisation": {"across c": 1.82, "along c": 1.81}, "birefringence_at_long_wavelengths": 0.007, "birefringence_at_589_nm": 0.007, "abbe_number": 52, "onset_of_direct_absorption_at_1_per_μm_eV": 5.32, "onset_above_band_gap_eV": 0.13, "onset_of_direct_absorption_at_10_per_μm_eV": 5.89, "direct_absorption_at_589_nm_per_μm": 0, "efficiency_of_an_ideal_solar_cell_0.5_μm_thick_by_direct_absorption_percent": 0.0}, "ground_state": {"method": "r²SCAN", "program": "dft", "energy_above_hull_meV_per_atom": 33, "magnetic_order": "none"}, "notes_on_the_results": {"notes": ["Every transition is moved up by 1.04 eV, which makes the least direct gap 5.31 eV, as in HSE06. The band gap in HSE06 is 5.19 eV, and without phonons nothing is absorbed between the two.", "The transition across r²SCAN's least direct gap, at Γ, is allowed: its Kane energy 2|p|²/m is 1.86 eV, as a mean over polarisations (2.8 across c and 0.00 along c). That is summed over the 2 transitions within about 0.03 eV of the lowest. Another strong transition lies only 0.04 eV higher, and isn't counted.", "The polarisations' onsets lie close together: their spread, from where one reaches 1 per μm to where all do, is 0.01 eV.", "Up to 12 eV, the mean ε₂, smoothed, has peaks of 2.1 at 7.3 eV, 0.94 at 8.6 eV and 5.8 at 11.3 eV.", "The onsets share the error of HSE06's gap. In our tests on crystals other than halides to which it gave 4 to 6 eV, HSE06 missed 14 measured band gaps by 0.4 eV on average, nearly always too narrow, and 28 edges of absorption by as much, either way."]}, "run_times": {"this_property": ["HSE06 single point with band energies (10 atoms, 4×4×4 k-mesh, bands at 1 k-point): 14 s on 16 vCPUs (AMD EPYC).", "r²SCAN single point with independent-particle optics, 2 runs (10 atoms, 196 k-points): 11 s (1 k-point for the optics, 16 empty bands) and 1.8 min (25 empty bands) on 4 vCPUs (AMD EPYC).", "Together these used 12 vCPU-minutes."]}}